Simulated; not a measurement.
{"formula": "Ge7Si9", "space_group": "Pm", "property": "point defect", "of": {"defect": "P on Ge's site", "site": ["Ge", "1b", 0.3837, 0.5, 0.9964]}, "method": {"name": "HSE06 supercell at one k-point, with the atoms held where r²SCAN left them after a search in PBEsol, and corrected for its size", "program": "VASP 6.6.1, with our DFT code for the band gap and the permittivities, and pydefect 0.10.1 for the correction"}, "notes": ["Only the nearest neighbours are listed, so longer bonds may be left out.", "A shallow level's depth isn't the hybrid's own, since the model takes its mass and permittivity from the study in r²SCAN."], "caution": "Some of these results are doubtful; see the notes after them.", "structure": {"cell": {"a": 11.069, "b": 3.915, "c": 15.656, "beta": 90}, "sites": [["Ge", "1a", 0, 0, 0], ["Ge", "1a", 0.0033, 0, 0.4967], ["Ge", "1a", 0.0076, 0, 0.2487], ["Ge", "1a", 0.1261, 0, 0.6267], ["Ge", "1a", 0.1308, 0, 0.8733], ["Ge", "1a", 0.4998, 0, 0.4986], ["Ge", "1a", 0.6266, 0, 0.6267], ["Ge", "1a", 0.6306, 0, 0.3724], ["Ge", "1b", 0.253, 0.5, 0.1226], ["Ge", "1b", 0.2568, 0.5, 0.6262], ["Ge", "1b", 0.3813, 0.5, 0.2502], ["Ge", "1b", 0.3837, 0.5, 0.9964], ["Ge", "1b", 0.7574, 0.5, 0.625], ["Ge", "1b", 0.8768, 0.5, 0.2483], ["Si", "1a", 0.1286, 0, 0.1228], ["Si", "1a", 0.1329, 0, 0.3737], ["Si", "1a", 0.5038, 0, 0.7532], ["Si", "1a", 0.5066, 0, 0.2467], ["Si", "1a", 0.5094, 0, 0.9981], ["Si", "1a", 0.6292, 0, 0.123], ["Si", "1a", 0.6314, 0, 0.8745], ["Si", "1a", 1.0005, 0, 0.7511], ["Si", "1b", 0.2536, 0.5, 0.3751], ["Si", "1b", 0.2565, 0.5, 0.8725], ["Si", "1b", 0.3753, 0.5, 0.4983], ["Si", "1b", 0.3824, 0.5, 0.7516], ["Si", "1b", 0.751, 0.5, 0.1225], ["Si", "1b", 0.7534, 0.5, 0.874], ["Si", "1b", 0.7551, 0.5, 0.3749], ["Si", "1b", 0.8739, 0.5, 0.9989], ["Si", "1b", 0.8781, 0.5, 0.4972], ["Si", "1b", 0.8799, 0.5, 0.7521]], "relaxed_in": "r²SCAN", "starting_structure": "a calculated one from the Open Quantum Materials Database"}, "values": {"host_band_gap_eV": 0.99, "stable_charges": [1, 0], "further_charges_may_be_stable": true, "transition_levels": [{"charges": "+1/0", "above_valence_band_eV": 0.96, "below_conduction_band_eV": 0.03, "kind": "shallow donor"}]}, "ground_state": {"method": "r²SCAN", "program": "our DFT code", "energy_above_hull_meV_per_atom": 9, "magnetic_order": "none"}, "notes_on_the_results": {"notes": ["Charges from +1 to −1 were calculated, in a supercell of 96 atoms whose images lie 11.1 Å apart. There, at one mean-value k-point, away from Γ, VASP relaxed ten defect structures with PBEsol, and then, with r²SCAN, the best at each charge that the defect held. A relaxation stops, often at its first step in the second functional, once it is predicted to gain under 4 meV more in the first or 8 meV in the second, and that gain is counted. One that runs out of steps may have up to 50 meV left. The size correction (after Kumagai and Oba) uses a static permittivity of 13.1. Of three sites it is on the one that is lowest at a charge of +1, by 0.04 and 0.07 eV in PBEsol. Its other charges were started only there, and on another site its levels may differ. Of the 14 sites that Ge has, only three were calculated.", "VASP then ran HSE06 on two of the defect's structures and on the perfect cell, with the atoms held. Those are the states that were stable in r²SCAN or might become so, and the hybrid hasn't tested any other charge. The valence-band top is the perfect cell's highest level, moved by r²SCAN's step from its k-point to the true top, and the gap of 1.0 eV is HSE06's by our DFT code.", "As the Fermi level rises through the gap, the defect's charge goes from +1 to 0. (+1/0) is shallow: no deeper state of its electron was found, and a hydrogen-like model with a calculated band mass of 0.32 free-electron masses binds it by roughly 0.025 eV. No negative state was found to be stable in the gap.", "Counting from the valence-band top, the study from r²SCAN's energies, in the same gap, has (+1/0) shallow, about 0.025 eV from the conduction-band bottom by a hydrogen-like model.", "At a charge of +1, it has 3 Si at 2.34 Å and 1 Ge at 2.43 Å, where Ge had 3 Si at 2.40 Å and 1 Ge at 2.45 Å.", "In HSE06 some of the charge is in a band at a charge of 0, so that state is left out.", "At a charge of −1 the extra electrons spread widely from each of the search's usual starting structures that settled in PBEsol, whose conduction band lies too low. So three distorted starting structures were relaxed again at a k-point where that band lies 0.35 eV higher. None gave a settled structure with those electrons localised in the gap. A DX centre isn't ruled out.", "These further numbers aren't settled. A state at a charge of 0 isn't counted, since some of the charge is in a band. If it is counted, then by HSE06's own states, at +1 and 0, (+1/0) lies 0.10 eV inside the conduction band. The energy of so spread an electron depends on the cell. At its one k-point, the perfect crystal's lowest empty level lies 0.35 eV above the conduction-band bottom, and the electron gains up to 0.06 eV by exchange with itself.", "The remaining notes are on the crystal's structure and ground state.", "At its size, the gap in r²SCAN is typically 20 to 40% too narrow, by our tests, and can be under half the real one."], "on_the_method": {"known_error": "Twenty donors' levels were 0.13 eV from measured ones on average, but the eight deeper than 0.1 eV were 0.3 off and the worst 1.2."}}, "run_times": {"this_property": ["Our DFT code, r²SCAN single point (32 atoms, 12 k-points): 28 s on 4 vCPUs (Intel Xeon).", "Our DFT code, HSE06 single point with band energies (32 atoms, 18 k-points, bands at 5 k-points): 6.2 min on 32 vCPUs (Intel Xeon).", "Our DFT code, r²SCAN single point with band energies (32 atoms, 36 k-points, bands at 4 k-points): 14 s on 16 vCPUs (Intel Xeon).", "Our DFT code, r²SCAN DFPT Γ-point phonons, permittivity and Born charges with their ground state (32 atoms, 36 k-points, 144-point k-mesh for the field's response in a reduced basis): 2.4 h on 16 vCPUs (Intel Xeon).", "Our DFT code, r²SCAN DFPT permittivity and Born charges with their ground state (32 atoms, 162 k-points, 384-point k-mesh for the density and further k-points of its own for the field's response): 10 min on 32 vCPUs (Intel Xeon).", "pydefect, finite-size charge corrections, 10 runs: 2 to 3 s each on 4 vCPUs (AMD EPYC), summing to 21 s.", "Its runs, timed or not, include those on the perfect crystal, and the semilocal search for the defect's structures."]}}